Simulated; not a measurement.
{"formula": "BaAgF4", "space_group": "I4/mcm", "property": "magnetic ordering temperature, exchange couplings and magnons", "method": {"name": "r²SCAN fit to collinear orders' energies, with a classical Monte Carlo", "program": "The DFT code and UppASD 6.0.2", "known_error": "Our tests had too few crystals with such spins to give its error."}, "notes": ["The couplings are from the energies of collinear orders, with the relaxed crystal held. 14 runs were made, in cells of up to 24 atoms. The k-meshes have 24 to 75 points.", "The magnons are from linear spin-wave theory without anisotropy.", "The Curie–Weiss temperature is much rougher than an ordering temperature, and can have the wrong sign where couplings compete.", "A coupling's neighbours are the number of such pairs that an atom of its first site has, on average.", "With the same couplings, quantum spins S would have mean-field and Curie–Weiss temperatures (S + 1)/S times as large as these classical ones.", "The remaining notes are on the crystal's structure and ground state.", "r²SCAN can choose the wrong magnetic order, or give one to a crystal that really has none."], "caution": "The crystal's structure or ground state is in some doubt; see the notes after the results.", "values": {"neel_temperature_K": 5.9, "mean_field_temperature_K": 7.4, "curie_weiss_temperature_K": -7.3, "model_keeps_the_order": true, "magnon_bandwidth_meV": 5.3, "fastest_magnon_speed_km_per_s": 3.3, "slowest_magnon_speed_km_per_s": 1.6, "mean_spins_with_what_they_induce_μB": {"Ag": 1.0}, "chief_couplings": [{"pair": "Ag–Ag", "distance_Å": 4.3, "neighbours": 4, "spins": "parallel", "J_meV": 0.09}, {"pair": "Ag–Ag", "distance_Å": 5.74, "neighbours": 2, "spins": "opposed", "J_meV": 0.0}, {"pair": "Ag–Ag", "distance_Å": 6.08, "neighbours": 4, "spins": "parallel", "J_meV": -0.09}, {"pair": "Ag–Ag", "distance_Å": 7.17, "neighbours": 8, "spins": "opposed", "J_meV": -0.24}, {"pair": "Ag–Ag", "distance_Å": 8.36, "neighbours": 8, "spins": "opposed", "J_meV": 0.0}, {"pair": "Ag–Ag", "distance_Å": 8.6, "neighbours": 2, "spins": "parallel", "J_meV": 0.0}]}, "structure": {"cell": {"a": 6.078, "c": 11.474}, "sites": [["Ag", "4d", 0, 0.5, 0], ["Ba", "4a", 0, 0, 0.25], ["F", "16l", 0.1766, 0.6766, 0.125]], "relaxed_in": "r²SCAN", "starting_structure": "a calculated one, made by putting other elements into a structure from the Materials Project or the Crystallography Open Database and relaxing it with the learned potential PET-OMat"}, "ground_state": {"method": "r²SCAN", "program": "dft", "energy_above_hull_meV_per_atom": 0, "magnetic_order": "antiferromagnetic"}, "notes_on_the_results": {"notes": ["They are fitted to E = −Σ J e·e over pairs of unit vectors, so a positive J favours parallel spins. There are 7 couplings, out to 8.6 Å, which take in those of longer bonds. The fit misses the energies by 0.00 meV per spin, where those energies span 2.3 meV per spin. Divalent silver is like divalent copper, for which KCuF₃ came out over four times too warm, and it has hardly been tested here.", "All of one atom's couplings add up to: Ag +1.90 meV. In such a sum each counts as positive where it favours this order. In the model, parallel spins lie 1.9 meV per spin above this order, with the structure held.", "In the model this order is stable against every small turn, so no spiral, canting or other order lies lower.", "The remaining notes are on the crystal's structure and ground state.", "Without a U, the gap in r²SCAN of a compound with moments on an open d shell can be several times too narrow."]}, "run_times": {"this_property": ["r²SCAN single point, 13 runs (spin-polarised): from 12 s (12 atoms, 75 k-points) to 39 s (24 atoms, 36 k-points) on 4 vCPUs (AMD EPYC), summing to 6.1 min.", "r²SCAN single point (24 atoms, 24 k-points, spin-polarised): 11 s on 16 vCPUs (AMD EPYC).", "UppASD, classical Heisenberg Monte Carlo temperature scan with the model's ground state and spin waves (4 spins and 56 couplings per cell, supercells of some thousands of spins): 44 s on 16 vCPUs (AMD EPYC).", "Together these used 39 vCPU-minutes."]}}